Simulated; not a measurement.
{"formula": "CaAu4Sn5", "space_group": "Immm", "property": "plasma frequency and Fermi velocity", "method": {"name": "r²SCAN", "program": "The DFT code and BoltzTraP2 26.3.1", "known_error": "In our tests on 28 metals, its plasma frequencies missed the measured ones by 13% in the median and were mostly too high, most of all in the magnets Fe and FeSn, at 1.7 and 2.6 times the measured."}, "notes": ["BoltzTraP2 interpolated the bands from 5126 irreducible k-points. The sums over the Fermi surface are at 300 K, without spin–orbit coupling. The plasma frequency is Drude's, unscreened. All electrons are taken to have one mean free path λ, which isn't calculated. Correlations that make electrons heavier are left out."], "structure": {"cell": {"a": 4.401, "b": 7.705, "c": 15.262}, "sites": [["Ca", "2a", 0, 0, 0], ["Au", "4h", 0, 0.21, 0.5], ["Au", "4i", 0, 0, 0.2159], ["Sn", "2d", 0.5, 0, 0.5], ["Sn", "8l", 0, 0.2909, 0.3283]], "relaxed_in": "r²SCAN", "starting_structure": "a calculated one from the Alexandria database"}, "values": {"plasma_frequency_eV": 4.3, "rms_fermi_velocity_1e5_m_per_s": 6.9, "resistivity_times_mean_free_path_1e-16_ohm_m2": 19.7, "lowest_plasma_frequency_eV": 3.35, "highest_plasma_frequency_eV": 5.28, "resistivity_times_mean_free_path_along_best_axis_1e-16_ohm_m2": 14.2, "resistivity_times_mean_free_path_along_worst_axis_1e-16_ohm_m2": 28.0}, "ground_state": {"method": "r²SCAN", "program": "dft", "energy_above_hull_meV_per_atom": 61, "magnetic_order": "none"}, "notes_on_the_results": {"notes": ["The plasma frequency is 5.28 eV along a, 4.05 along b and 3.35 along c, with a root mean square of 4.30. On their own k-mesh, these sums have 0.38 states per eV and atom at the Fermi level.", "The resistivity times λ is 14.2 × 10⁻¹⁶ Ω m² along a, 21.5 along b and 28.0 along c, with a harmonic mean of 19.7.", "The remaining notes are on the crystal's structure and ground state.", "The crystal's relaxation began in space group C2/m with 10 atoms in the primitive cell, and ended within 0.03 Å of the higher symmetry of space group Immm."]}, "run_times": {"this_property": ["r²SCAN single point with band energies, 13 runs (10 atoms, 200 k-points): from 10 s (bands at 85 k-points) to 49 s (bands at 1,281 k-points) on 16 vCPUs, summing to 6.7 min.", "BoltzTraP2, band interpolation and Boltzmann transport, 4 runs (10 atoms): from 5 s (5 bands, 85 irreducible k-points) to 25 s (7 bands, 1,690 irreducible k-points) on 4 vCPUs (AMD EPYC), summing to 49 s.", "BoltzTraP2, band interpolation and Boltzmann transport (10 atoms, 7 bands, 5,126 irreducible k-points): 59 s on 32 vCPUs (AMD EPYC).", "Together these used 2.4 vCPU-hours."]}}